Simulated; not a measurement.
{"formula": "KSi", "space_group": "I4_1/acd", "property": "phonon spectrum", "method": {"name": "harmonic phonons by finite displacements in r²SCAN", "program": "The DFT code for the forces and phonopy 4.13 for the interpolation, with our own scripts for the force constants and sums", "known_error": "In our tests of r²SCAN on insulators without moments, the highest optical frequency at Γ, without any longitudinal shift, was typically 1.3% from the measured one (91 crystals) and the entropy at 298 K 1.2% (62), with nine in ten within about 6 and 4%, but one soft polar mode was 30% too low."}, "notes": ["The force constants are from frozen waves at 3 distinct wavevectors, on a superlattice that is at least 14 Å across.", "The LO–TO splitting is from Born charges and ε∞ found by perturbation theory with r²SCAN.", "The sums over the modes are given whether or not the crystal survives to each temperature, and leave out anharmonicity and thermal expansion.", "An instability between the calculated wavevectors could be missed, as could a weak one to a uniform strain.", "The Debye temperature is that of a Debye spectrum with the same mean frequency, and can lie far from the usual one, which rests on the sound waves.", "The dispersion's lines are in the reciprocal axes of the conventional cell, and run from Γ up to the wave that doubles the primitive cell. A point with * is interpolated, which is least sure for the lowest branches, and can make a real mode imaginary. At ζ = 0 the longitudinal modes have their shift for that direction. Only the lowest and the highest modes are listed, and … stands for the rest.", "Wavevectors q are in the reciprocal axes of the conventional cell.", "The remaining notes are on the crystal's structure and ground state.", "A real form can lie above another if it is made at high pressure or temperature. DFT can also misrank two forms, as r²SCAN puts rutile above anatase, and hcp Co above bcc.", "The gap in r²SCAN is typically 20 to 30% too narrow, by our tests."], "caution": "The crystal's structure or ground state is in some doubt; see the notes after the results.", "structure": {"origin_choice": 2, "cell": {"a": 10.585, "c": 17.207}, "sites": [["K", "16e", 0.1427, 0, 0.25], ["K", "16f", 0.1221, 0.3721, 0.125], ["Si", "32g", 0.0614, 0.1531, 0.4242]], "relaxed_in": "r²SCAN", "starting_structure": "a calculated one from the Materials Project"}, "values": {"has_imaginary_modes": false, "highest_frequency_cm-1": 487, "optical_frequencies_at_gamma_cm-1": [61, 61, 65, 65, 67, 67, 69, 69, 70, 72, 72, 72, 73, 79, 79, 80, 80, 81, 83, 84, 87, 88, 88, 95, 95, 95, 95, 96, 97, 100, 104, 104, 106, 110, 110, 111, 111, 115, 115, 116, 118, 118, 118, 119, 121, 121, 121, 123, 123, 126, 126, 126, 126, 128, 130, 133, 133, 135, 135, 138, 138, 140, 142, 143, 143, 144, 144, 144, 144, 289, 291, 291, 292, 297, 298, 299, 302, 362, 363, 363, 364, 365, 365, 365, 365, 367, 367, 367, 367, 487, 487, 487, 487], "frequencies_at_zone_boundary_cm-1": {"q = (0, 0, 1)": [37, 37, 43, 43, 57, 57, 63, 63, 63, 63, 68, 68, 74, 74, 75, 75, 78, 78, 81, 81, 85, 85, 88, 88, 91, 91, 93, 93, 95, 95, 96, 96, 101, 101, 106, 106, 111, 111, 111, 111, 113, 113, 114, 114, 115, 115, 116, 116, 120, 120, 123, 123, 126, 126, 126, 126, 127, 127, 132, 132, 139, 139, 143, 143, 144, 144, 145, 145, 146, 146, 152, 152, 290, 290, 291, 291, 299, 299, 300, 300, 363, 363, 364, 364, 365, 365, 366, 366, 366, 366, 368, 368, 487, 487, 487, 487], "q = (1/2, 1/2, 0)": [39, 39, 47, 47, 59, 59, 60, 60, 66, 66, 68, 68, 69, 69, 71, 71, 78, 78, 78, 78, 84, 84, 84, 84, 88, 88, 92, 92, 96, 96, 101, 101, 102, 102, 105, 105, 106, 106, 108, 108, 113, 113, 116, 116, 116, 116, 119, 119, 121, 121, 122, 122, 126, 126, 127, 127, 132, 132, 135, 135, 138, 138, 139, 139, 143, 143, 146, 146, 149, 149, 155, 155, 291, 291, 291, 291, 299, 299, 299, 299, 363, 363, 363, 363, 366, 366, 366, 366, 367, 367, 367, 367, 487, 487, 487, 487]}, "dispersion_cm-1": {"(ζ, 0, 0)": {"ζ = 0": [0, 0, 0, 61, 61, 65, 65, 67, 67, 69, 69, 70, 72, 73, 73, 73, 79, 79, 80, 80, 81, "…", 367, 487, 487, 487, 487], "ζ = 1/2*": [35, 37, 51, 53, 57, 57, 60, 61, 65, 65, 66, 70, 71, 73, 73, "…", 367, 367, 487, 487, 487, 487], "ζ = 1": [37, 37, 43, 43, 57, 57, 63, 63, 63, 63, 68, 68, 74, 74, 75, 75, 78, 78, 81, 81, 85, 85, 88, 88, 91, 91, 93, 93, 95, 95, "…", 365, 365, 366, 366, 366, 366, 368, 368, 487, 487, 487, 487]}, "(ζ, ζ, 0)": {"ζ = 0": [0, 0, 0, 61, 61, 65, 65, 67, 67, 69, 69, 70, 72, 73, 73, 73, 79, 79, 80, 80, 81, "…", 367, 487, 487, 487, 487], "ζ = 1/4*": [26, 29, 46, 58, 59, 62, 62, 66, 67, 68, 68, 69, 69, 71, 71, "…", 367, 487, 487, 487, 487], "ζ = 1/2": [39, 39, 47, 47, 59, 59, 60, 60, 66, 66, 68, 68, 69, 69, 71, 71, 78, 78, 78, 78, 84, 84, 84, 84, 88, 88, 92, 92, 96, 96, "…", 366, 366, 367, 367, 367, 367, 487, 487, 487, 487]}, "(0, 0, ζ)": {"ζ = 0": [0, 0, 0, 61, 61, 65, 65, 67, 67, 69, 69, 70, 72, 73, 73, 73, 79, 79, 80, 80, 81, 83, 84, "…", 367, 367, 487, 487, 487, 487], "ζ = 1/2*": [24, 24, 41, 51, 51, 60, 60, 66, 66, 67, 67, 69, 70, 74, 74, 75, 80, 81, 82, 82, 84, "…", 366, 366, 367, 367, 487, 487, 487, 487], "ζ = 1": [37, 37, 43, 43, 57, 57, 63, 63, 63, 63, 68, 68, 74, 74, 75, 75, 78, 78, 81, 81, 85, 85, 88, 88, 91, 91, 93, 93, 95, 95, "…", 365, 365, 366, 366, 366, 366, 368, 368, 487, 487, 487, 487]}}, "density_of_states": {"bin_width_cm-1": 25, "percent_of_modes": [0, 3, 13, 16, 22, 19, 2, 0, 0, 0, 0, 7, 1, 0, 12, 0, 0, 0, 0, 4]}, "mean_frequency_cm-1": 168, "mean_frequency_by_element_cm-1": {"K": 101, "Si": 234}, "debye_temperature_of_the_mean_frequency_K": 321, "widest_gap_cm-1": 120, "branch_groups": [{"branches": 72, "range_cm-1": [0, 169], "kinetic_energy_percent": {"K": 67, "Si": 33}}, {"branches": 8, "range_cm-1": [289, 302], "kinetic_energy_percent": {"Si": 99}}, {"branches": 12, "range_cm-1": [362, 368], "kinetic_energy_percent": {"Si": 100}}, {"branches": 4, "range_cm-1": [487, 487], "kinetic_energy_percent": {"Si": 100}}], "zero_point_energy_meV_per_atom": 31.2, "vibrational_free_energy_meV_per_atom": {"50 K": 30, "100 K": 25, "200 K": 3, "298 K": -30, "600 K": -174, "1000 K": -423}, "vibrational_entropy_J_per_K_mol_atoms": {"50 K": 5.2, "100 K": 14.4, "200 K": 27.7, "298 K": 36.7, "600 K": 53.4, "1000 K": 66.0}, "isochoric_heat_capacity_J_per_K_mol_atoms": {"50 K": 9.7, "100 K": 16.6, "200 K": 21.5, "298 K": 23.1, "600 K": 24.5, "1000 K": 24.8}, "isochoric_specific_heat_at_298_K_J_per_g_K": 0.689, "mean_on_site_force_constant_N_per_m": {"K": 26, "Si": 122}, "rms_displacement_along_one_axis_at_298_K_Å": {"K": 0.167, "Si": 0.143}, "rms_displacement_along_one_axis_at_0_K_Å": {"K": 0.07, "Si": 0.064}, "rms_displacement_by_axis_at_298_K_Å": {"K": {"c": 0.17, "perpendicular to c": 0.166}, "Si": {"c": 0.142, "perpendicular to c": 0.143}}}, "ground_state": {"method": "r²SCAN", "program": "dft", "energy_above_hull_meV_per_atom": 15, "magnetic_order": "none"}, "notes_on_the_results": {"notes": ["The optical frequencies at Γ are without the shift of the longitudinal modes, which takes none above the highest.", "The zone's boundary is listed only where a wave doubles the cell. The softest mode there has 51% of its kinetic energy on K and 49% on Si. Si moves furthest.", "The remaining notes are on the crystal's structure and ground state.", "The crystal lies 15 meV per atom above another structure of this formula, a measured one (COD 8102921) in space group P-43n."]}, "run_times": {"this_property": ["r²SCAN single point (32 atoms, 32 k-points): 33 s on 4 vCPUs (AMD EPYC).", "r²SCAN single point, 34 runs: from 15 s (32 atoms, 32 k-points) to 57 s (64 atoms, 16 k-points) on 16 vCPUs (AMD EPYC), summing to 21 min.", "r²SCAN DFPT permittivity and Born charges with their ground state (32 atoms, 16 k-points, further k-points of its own for the field's response): 38 s on 16 vCPUs (AMD EPYC).", "phonopy, phonon spectrum and thermal properties from given force constants (32 atoms): 7 s on 4 vCPUs (AMD EPYC).", "phonopy, phonon density of states from given force constants (32 atoms): 3 s on 4 vCPUs (AMD EPYC).", "phonopy, phonon dispersion from given force constants (32 atoms): 3 s on 4 vCPUs (AMD EPYC).", "Together these used 5.9 vCPU-hours."]}}